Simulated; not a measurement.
{"fragment": "Co(CH2CHCH2)(CO)", "formula": "CoC4H5O", "face": "CoSi₂(111)", "about": "Part of a network of reactions for the thermal atomic layer deposition of CoSi2 on itself. The slab was cut from the crystal at rev-vdW-DF2's lattice (a = 5.349 Å), and is 10.7 Å thick, with its lowest 50% of atoms held and Si outermost. In rev-vdW-DF2 it had the lowest surface energy of 18 endings of 9 low-index faces that aren't polar, each in its smallest cell, at chemical potentials midway between those of the film's equilibria with its two neighbouring solids. In rev-vdW-DF2's tests of this slab with Cl, CO and an adatom, a finer k-mesh than the energies' moved an energy of adsorption by up to 0.02 eV (1.6%), a wider cell (where the site was the same) by 0.01 eV (1.2%), and more held layers by 0.09 eV (7.5%), where the percentages are of those energies' mean size.", "method": "Plane-wave PAW DFT. rev-vdW-DF2 made the structures and vibrations, from starts that learned potentials proposed, and r²SCAN+rVV10, optB88-vdW and RPBE are single points on those structures. optB88-vdW is close kin to rev-vdW-DF2, so their agreement shows little, and RPBE has no dispersion, so it binds large fragments too weakly. A star marks what is adsorbed. Each fragment is alone in its cell on a clean face, where a film that grows is crowded and rough. Energies are electronic, with no zero-point energy unless they say so. The slab is Co36Si72, with its lowest 54 atoms held, in a cell of 1.12 nm² by 27.5 Å, with a dipole correction. Its k-mesh is 2×2 shifted for structures and 3×3 shifted for energies, which are extrapolated from a Gaussian smearing of 0.2 eV. Each energy had a search for lower electronic states. rev-vdW-DF2's also tested for a magnet, and the other methods have spin only where it found one. Free molecules and solids were relaxed in rev-vdW-DF2 too, in cells and meshes of their own, and each method has one cutoff for them and the slab. Atoms count as bonded within 1.22 times the sum of their covalent radii plus 0.1 Å, and hollows of different stacking aren't told apart. Wavenumbers are with the slab held still, so by the reduced mass the stretch of a bond to one of its atoms is too low, by up to about half where that atom is much the lighter.", "search": "The learned potential PET-MAD relaxed 112 starts, which were made by docking it at random sites. It then tried 96 changes to the lowest. Another learned potential relaxed 144 more starts. DFT relaxed 3 of the proposed structures.", "known_errors": ["Against 9 binding energies of H, O and small molecules on Ru, Rh and Ir, derived from measurements, the mean absolute error was 0.33 eV (29% of the mean size) in rev-vdW-DF2, 0.49 (43%) in r²SCAN+rVV10, 0.33 (29%) in optB88-vdW and 0.29 (25%) in RPBE. In rev-vdW-DF2, all of them were too strong. RPBE's error is mostly that of NH₃ and two alkanes, which it binds too weakly or not at all. In rev-vdW-DF2, 7 differences between them of over 0.2 eV (0.61 on average) were 25% off, and 100% had the right sign. So rev-vdW-DF2 missed our pass mark (0.2 eV and 25%, with differences under 50% off and 85% right in sign). Trends between faces are barely tested. No measured case had a halogen, a precursor or a large ligand, or was on Mo or a compound.", "In all 26 whole reactions that were checked against tabulated enthalpies (of metal halides, carbonyls and RuO₄), all four methods put the way from the gaseous precursor to the film too far uphill, by a mean 1.6 to 1.9 eV a molecule (47% to 57% of the mean size). Their spread doesn't show this error, and how it's shared among the steps is unknown.", "A random 75 early fragments were searched again, about three times as hard and from another seed. In rev-vdW-DF2 that found a state over 0.1 eV lower (3% of a mean formation energy) in 6 of them, by at most 0.8 eV. The larger ones among them had had about 50 to 65 starts on PET-MAD, where later ones have 112."], "first_starts_that_became_something_else_on_PET-MAD": {"Co(CH2CHCH2)* + CO*": 48, "Co(CO)* + CH2CHCH2*": 2}, "formation_energy_eV": {"reaction": "Co(solid) + 4 CH4(g) + H2O(g) → Co(CH2CHCH2)(CO)* + 6.5 H2(g)", "rev-vdW-DF2": 3.23, "r²SCAN+rVV10": 3.8, "optB88-vdW": 3.25, "RPBE": 4.61, "range": "1.38 eV, 37% of their mean size (0.57 eV without RPBE)", "signs": "agree"}, "in_rev-vdW-DF2": {"bonded": "Co to 3 Co and 4 Si; C to 1 Si; C to 1 Co", "bonds_to_the_slab_Å": {"Co1–Si(s)": [2.3, 2.33, 2.34, 2.54], "Co1–Co(s)": [2.45, 2.69, 2.7], "C7–Si(s)": [1.92], "C10–Co(s)": [1.94]}, "own_bonds_Å": {"Co1–C2": 2.12, "Co1–C5": 2.15, "C2–C5": 1.39, "C5–C7": 1.5, "Co1–C10": 1.9, "C10–O11": 1.19}, "bader_charge_e": -1.01, "bader_charges_e": {"Co1": 0.07, "C2": -0.12, "C5": -0.1, "C7": -0.59, "C10": 0.63, "O11": -1.1}, "work_function_eV": {"clean": 5.15, "with_it": 4.89}, "d_band_centre_of_the_bonded_atoms_when_clean_eV": -1.26, "largest_move_of_a_slab_atom_Å": 0.22, "poses_and_their_eV_above_it_on_the_structures_mesh": [["Co to 3 Co and 4 Si; C to 1 Si; C to 1 Co", 0.0], ["Co to 2 Co and 4 Si; C to 1 Si", 0.06], ["Co to 3 Co and 4 Si; C to 1 Si; C to 1 Co and 1 Si", 0.64]], "structure_Å": "Co1 0.00 0.00 0.83; C2 0.83 -0.48 2.72; H3 0.79 0.43 3.32; H4 1.82 -0.94 2.62; C5 -0.30 -1.27 2.55; H6 -1.27 -0.92 2.94; C7 -0.20 -2.69 2.10; H8 -1.11 -3.28 2.31; H9 0.67 -3.22 2.51; C10 -0.20 1.80 1.40; O11 -0.32 2.40 2.42; Si(s) -0.01 -0.13 -1.50; Co(s) -1.85 -1.26 -0.67; Co(s) 1.82 -1.28 -0.67; Co(s) -0.02 2.05 -0.51; Si(s) -0.03 -2.46 0.20; Si(s) -2.05 0.85 0.10; Si(s) 1.99 0.87 0.06"}, "run_times": ["a search for a fragment's poses with the learned potential PET-MAD (119 atoms): 1,383 s on 16 vCPUs (AMD EPYC).", "relaxations with a learned potential, and not DFT (119 atoms): 40 s on one shared H100.", "rev-vdW-DF2 relaxation of a slab, 4 runs (108 to 119 atoms): 32 to 341 s each on 16 vCPUs (AMD EPYC).", "rev-vdW-DF2 single point on a slab, with a search for lower electronic states, 4 runs (108 to 119 atoms): 19 to 566 s each on 16 vCPUs (AMD EPYC).", "r²SCAN+rVV10 single point on a slab, with a search for lower electronic states, 2 runs (108 to 119 atoms): 115 to 269 s each on 16 vCPUs (AMD EPYC).", "optB88-vdW single point on a slab, with a search for lower electronic states, 2 runs (108 to 119 atoms): 45 to 67 s each on 16 vCPUs (AMD EPYC).", "RPBE single point on a slab, with a search for lower electronic states, 2 runs (108 to 119 atoms): 34 to 66 s each on 16 vCPUs (AMD EPYC).", "rev-vdW-DF2 force constants of an adsorbate by finite differences in the DFT code, 2 runs (119 atoms): 816 to 1,066 s each on 16 vCPUs (AMD EPYC)."]}